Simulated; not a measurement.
{"formula": "RbNaSO4", "space_group": "P2_1/m", "property": "refractive index and optical absorption", "method": {"name": "r²SCAN by independent particles, moved to HSE06's gap, without excitons, local fields, phonons or spin–orbit coupling", "program": "dft", "known_error": "In our tests on 54 crystals with direct gaps over 1.2 eV, it missed the refractive index measured below the gap by 3% on average, while Abbe numbers were about a quarter too high, and absorption near the edge was often only half the measured."}, "notes": ["The onsets share the error of HSE06's gap. In our tests on 19 crystals other than halides to which it gave over 6 eV, HSE06 missed the measured gap, mostly an edge of absorption, by 0.65 eV on average, and was usually too narrow.", "The remaining notes are on the crystal's structure and ground state.", "The gap in r²SCAN is typically 20 to 30% too narrow, by our tests."], "structure": {"cell": {"a": 4.996, "b": 5.53, "c": 7.712, "beta": 100.57}, "sites": [["Rb", "2e", 0.1912, 0.25, 0.1229], ["Na", "2e", 0.7864, 0.25, 0.4644], ["S", "2e", 0.3769, 0.25, 0.7063], ["O", "2e", 0.2816, 0.25, 0.51], ["O", "2e", 0.6782, 0.25, 0.7451], ["O", "4f", 0.2726, 0.029, 0.7797]], "relaxed_in": "r²SCAN", "starting_structure": "a calculated one from the Alexandria database"}, "values": {"refractive_index_at_long_wavelengths": 1.54, "electronic_permittivity": 2.36, "refractive_index_at_589_nm": 1.55, "birefringence_at_long_wavelengths": 0.006, "birefringence_at_589_nm": 0.006, "abbe_number": 84, "onset_of_direct_absorption_at_1_per_μm_eV": 8.77, "onset_above_band_gap_eV": 1.74, "onset_of_direct_absorption_at_10_per_μm_eV": 9.27, "direct_absorption_at_589_nm_per_μm": 0, "efficiency_of_an_ideal_solar_cell_0.5_μm_thick_by_direct_absorption_percent": 0.0}, "ground_state": {"method": "r²SCAN", "program": "dft", "energy_above_hull_meV_per_atom": 13, "magnetic_order": "none"}, "notes_on_the_results": {"notes": ["Every transition is moved up by 1.10 eV, which makes the least direct gap 7.31 eV, as in HSE06. The band gap in HSE06 is 7.03 eV, and without phonons nothing is absorbed between the two.", "The transition across r²SCAN's least direct gap, at Γ, is weak: its Kane energy 2|p|²/m is 0.01 eV, as a mean over polarisations. That is summed over the 3 transitions within about 0.03 eV of the lowest. The first transition at that point whose mean Kane energy is 1 eV or more lies 1.55 eV higher.", "Direct absorption that is under 1 per μm, but can still matter in a thick piece, begins at the least direct gap of 7.31 eV.", "Some polarisation reaches 1 per μm at 8.56 eV, and at 8.98 eV all of them do, a spread of 0.42 eV. The first polarisation lies along b and the last perpendicular to the ab plane, 90° apart.", "Up to 14 eV, the mean ε₂, smoothed by 0.1 eV, has peaks of 2.9 at 10.5 eV and 2.6 at 11.3 eV."]}, "run_times": {"this_property": ["HSE06 single point with band energies (14 atoms, 24 k-points, bands at 4 k-points): 15 s on 16 vCPUs (Intel Xeon).", "r²SCAN single point with independent-particle optics (14 atoms, 90 k-points, 45-point k-mesh for the optics, 96 bands, k·p interpolation between the k-points): 47 s on 4 vCPUs (Intel Xeon).", "r²SCAN single point with independent-particle optics (14 atoms, 90 k-points, 1 k-point for the optics, 31 empty bands): 19 s on 4 vCPUs (Intel Xeon).", "Together these used 8.4 vCPU-minutes."]}}